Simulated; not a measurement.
{"formula": "BaPd2SnS4", "space_group": "I-42m", "property": "Bader charges", "method": {"name": "r²SCAN, with Bader's analysis of the density", "program": "our DFT code", "known_error": "In our tests on over 100 crystals, our DFT code's and VASP's mean charges of an element differed by 0.01 e in the median, and by about 0.3 e at most, in perchlorates, where our DFT code's match a calculation with all the electrons."}, "notes": ["A Bader charge is not an oxidation state: in a salt it's usually smaller, and in an alloy it also counts how the atoms share the space.", "Our own script averages the atoms' charges, and gives any maximum of the density on a bond between two like atoms of a non-metal or metalloid to those atoms.", "Electrons between the atoms, as in an electride, count as an atom's unless the density has a maximum there.", "The values leave out spin–orbit coupling."], "structure": {"cell": {"a": 6.691, "c": 8.183}, "sites": [["Ba", "2a", 0, 0, 0], ["Pd", "4d", 0, 0.5, 0.25], ["Sn", "2b", 0, 0, 0.5], ["S", "8i", 0.2032, 0.2032, 0.311]], "relaxed_in": "r²SCAN", "starting_structure": "a calculated one from the Alexandria database"}, "values": {"mean_charges_e": {"Ba": 1.5, "Pd": 0.21, "Sn": 1.45, "S": -0.85}, "mean_basin_volumes_Å3": {"Ba": 24.8, "Pd": 21.8, "Sn": 18.4, "S": 24.1}}, "ground_state": {"method": "r²SCAN", "program": "our DFT code", "energy_above_hull_meV_per_atom": 111, "magnetic_order": "none"}, "run_times": {"this_property": ["Our DFT code, r²SCAN single point with Bader charges (8 atoms, 8×8×8 k-mesh): 23 s on 4 vCPUs (AMD EPYC)."]}}